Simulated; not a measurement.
{"formula": "NaBiVCl6", "space_group": "P-31c", "property": "magnetocrystalline anisotropy and orbital moments", "method": {"name": "r²SCAN with spin–orbit coupling, in the projected form, by second variation", "program": "dft", "known_error": "On insulators with first-row d³ or high-spin d⁵ ions in our tests, it missed the measured anisotropy by up to 0.35 meV per magnetic atom. On eight of those in the DFT code, second variation missed by up to 0.13 meV, which was half of that crystal's measured value, and gave the wrong sign for one with a tiny anisotropy. r²SCAN has no unique form for spins that can tilt. On 60 random magnets with small cells, in the DFT code but with older PAW data and coarser k-meshes, the spin–orbit part in its multicollinear form, which we trust less, differed from the projected form's by a median of 21%, and had the other sign for 6. In the projected form, second variation came within 10% of self-consistent runs for 56 of the 58 of those that had both."}, "notes": ["These values belong to the calculated collinear order, which may well not be the real one, and another order would have others.", "With so heavy an element, second variation can be a third off a self-consistent result.", "None of the insulators with first-row d³ or high-spin d⁵ ions that we set against measurement had a measured anisotropy over 0.3 meV per magnetic atom. Where the calculated one was larger, PBE and r²SCAN have differed by as much as a factor of two or three.", "The anisotropy is for 0 K, and includes the dipolar energy. We haven't tested the orbital moments against measurements.", "The remaining notes are on the crystal's structure and ground state.", "In our tests on five chlorides and bromides, the gap in r²SCAN with a U was up to 1.5 eV too narrow.", "With spin–orbit coupling a gap in r²SCAN+U+rVV10 is usually too narrow, so it needn't be nearer the real one than the gap without.", "r²SCAN+U+rVV10 can choose the wrong magnetic order, or give one to a crystal that really has none."], "caution": "The crystal's structure or ground state is in some doubt; see the notes after the results.", "structure": {"cell": {"a": 6.658, "c": 11.971}, "sites": [["Na", "2b", 0, 0, 0], ["Bi", "2c", "1/3", "2/3", 0.25], ["V", "2d", "2/3", "1/3", 0.25], ["Cl", "12i", 0.0251, 0.3634, 0.6283]], "relaxed_in": "r²SCAN+U+rVV10 (U = 1 eV on V)", "starting_structure": "a calculated one from the Alexandria database"}, "values": {"anisotropy_constant_MJ_per_m3": -0.26, "anisotropy_energy_meV_per_magnetic_atom": -0.37, "easy_plane_at_right_angles_to": "c", "direction_is_clear_of_the_known_error": true, "spin_magnetisation_T": 0.15, "orbital_moments_μB": {"spins along c": {"V": -0.035}, "spins along [1 −1 0]": {"V": -0.035}}}, "ground_state": {"method": "r²SCAN+U+rVV10", "program": "dft", "energy_above_hull_meV_per_atom": 7, "magnetic_order": "ferromagnetic", "kind_of_order_is_decided_in_this_method": false}, "notes_on_the_results": {"notes": ["Spin–orbit coupling is added to the collinear state by second variation. In r²SCAN the spin moments within atomic spheres are V 2.49 μB. This calculation leaves out the U, so its moments and gap differ from the ground state's. Without spin–orbit coupling, and on a rough k-mesh, the gap is about 1.9 eV.", "The spins lie in the plane at right angles to c. Along c they cost 0.374 meV per magnetic atom more, so K = −0.261 MJ/m³.", "In meV per magnetic atom, the energy along [1 −1 0] less that along c is made of −0.373 from spin–orbit coupling in second variation and −0.001 from the dipolar fields between the atoms (without a sample's shape). Half the change in each element's spin–orbit energy is Na +0.000, Bi −0.827, V +0.038, Cl +0.003. That splits what two elements cause together equally between them, and would add up to the first part if second order were exact. Here the shares add up to −0.786, which is far from it, so they are at best a rough guide to which element causes the anisotropy.", "Orbital moments are means over a site's atoms, projected on orthogonalised (Löwdin) atomic orbitals, in second variation, and positive where parallel to the atom's spin.", "The anisotropy field 2|K|/M would be 4.3 T, but no field, magnetic hardness or energy product is given as a value where μ₀M is under 0.2 T.", "The dipolar part is summed over the spin density of the run without spin–orbit coupling. It leaves out each atom's field on itself, taking an atom to be all the points that lie nearest to it.", "In its projected form, r²SCAN sees the spin density only along the direction that is being tested, so a tilt of the spins away from that direction has no exchange field.", "By the DFT code's own check, second variation's spin–orbit part may be off even in sign, through terms of higher order in the coupling or too coarse a k-mesh.", "The finest k-mesh has 256 points, with a smearing of 0.05 eV. The directions are compared by their free energies at that smearing. The PAW data and the cutoff, of 429 eV, are the defaults of the DFT code.", "The remaining notes are on the crystal's structure and ground state.", "The magnetic order is undecided, since the lowest states are too close to rank with confidence.", "The gap depends on the order: in r²SCAN+U+rVV10 and on the same k-points, another state, with opposed spins and no net moment, has a gap that is 0.07 eV wider."]}, "run_times": {"this_property": ["r²SCAN single point (18 atoms, 32 k-points, spin-polarised): 16 s on 4 vCPUs (Intel Xeon).", "NumPy and SciPy, dipolar sum over the spin density: 19 s on 4 vCPUs (Intel Xeon).", "r²SCAN single point with force-theorem magnetic anisotropy, continued from the converged state, 2 runs (18 atoms, 32 k-points, spin-polarised): 51 s and 1.7 min (256-point k-mesh for the non-self-consistent bands) on 4 vCPUs (Intel Xeon).", "Together these used 13 vCPU-minutes."]}}